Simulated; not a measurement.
{"formula": "Zn(NO3)2·2H2O", "space_group": "P2_1/c", "property": "spin–orbit splittings at the band edges", "method": {"name": "r²SCAN with spin–orbit coupling", "program": "dft", "known_error": "In our tests on 11 semiconductors with no atom heavier than tellurium, r²SCAN's split-off energies were typically 5% under the measured ones (in Carrier and Wei, arXiv:cond-mat/0403409), while its gaps are usually too narrow, and its spin splittings have had only one test against measurement (Sakano et al., arXiv:1205.3005)."}, "notes": ["The bands, and so the gap, were made self-consistent with spin–orbit coupling, with no atom moved.", "The crystal has an inversion, which with time reversal keeps every level twofold, so no band's spins are split.", "Coordinates of k are in the reciprocal axes of the conventional cell.", "The remaining notes are on the crystal's structure and ground state.", "The gap in r²SCAN+rVV10 is typically 20 to 30% too narrow, by our tests."], "structure": {"cell": {"a": 5.576, "b": 5.899, "c": 8.421, "beta": 89.32}, "sites": [["Zn", "2a", 0, 0, 0], ["N", "4e", 0.2541, 0.148, 0.6979], ["H", "4e", 0.2056, 0.6665, 0.892], ["H", "4e", 0.4118, 0.7197, 0.4837], ["O", "4e", 0.0486, 0.1111, 0.7577], ["O", "4e", 0.2406, 0.7552, 0.4908], ["O", "4e", 0.266, 0.2364, 0.07], ["O", "4e", 0.4365, 0.0764, 0.7584]], "relaxed_in": "r²SCAN+rVV10", "starting_structure": "a measured one from the Crystallography Open Database"}, "values": {"r²SCAN_gap_without_the_coupling_eV": 3.88, "r²SCAN_gap_with_the_coupling_eV": 3.87, "valence_top_at": "Γ", "conduction_bottom_at": "zone-boundary point k = (0, 0.5, 0.5)", "valence_spin_splitting_meV": 0, "valence_spin_splitting_coefficient_α_eV_Å": 0, "conduction_spin_splitting_meV": 0, "conduction_spin_splitting_coefficient_α_eV_Å": 0}, "ground_state": {"method": "r²SCAN+rVV10", "program": "dft", "energy_above_hull_meV_per_atom": 0, "magnetic_order": "none"}, "notes_on_the_results": {"notes": ["Without the coupling, neither edge is a threefold level that lies clear of the other bands, so no split-off energy is given.", "The remaining notes are on the crystal's structure and ground state.", "Its volume ends 6% smaller than in the measured structure from which it began. The calculation leaves out thermal and zero-point expansion."]}, "run_times": {"this_property": ["r²SCAN single point (30 atoms, 36 k-points): 12 s on 4 vCPUs (Intel Xeon 6975P-C).", "r²SCAN single point (30 atoms, 150 k-points): 6 s on 16 vCPUs (AMD EPYC).", "r²SCAN single point with band energies (30 atoms, 36 k-points, bands at 97 k-points): 7 s on 16 vCPUs (AMD EPYC).", "r²SCAN single point with band energies (30 atoms, 36 k-points, bands at 19 k-points): 10 s on 4 vCPUs (AMD EPYC 9R45).", "r²SCAN+SOC single point with band energies (30 atoms, 36 k-points, with a search for the band edges over many further k-points): 16 s on 16 vCPUs (AMD EPYC).", "Together these used 9.2 vCPU-minutes."]}}